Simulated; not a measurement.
{"formula": "CdS", "space_group": "F-43m", "property": "a dopant's or impurity's charge states, levels and formation energy", "of": {"defect": "Sn on S's site"}, "series": ["Guests on S's site in CdS (F-43m)", "Sn on S's site in different crystals"], "results": {"r²SCAN": {"method": {"name": "r²SCAN supercell at one k-point, searched from several starting structures in PBEsol, corrected for its size, and set against HSE06's band edges, with the energies of the states that are stable or nearly so from a larger supercell of 128 atoms", "program": "VASP 6.6.1 for the supercells and the alignment of the band edges, and our DFT code for the host's permittivities, gap in HSE06 and competing phases, with our own scripts for the search, the relaxations and the size correction", "known_error": "As it's run here, against 16 measured levels of s and p elements on a site (12 in Si or Ge), this method was 0.09 eV off on average, or 7% of the gap (34% at worst), where guessing mid-gap is 31% off. That passed our mark. It gave no value for 2 more. The tests of the method as it's run here weren't blind: the calculation, and our rules for which values count, were refined after results on those cases had been seen, though nothing was fitted to them. Formation energies were checked only for 8 interstitial 3d metals in Si, and were 0.43 eV (16%) from measured ones on average, and mostly too low.", "formation_energies": "They are VASP's, all raised by 0.02 eV, which is our DFT code's difference from it on single points at a charge of +1, each with its own elements. That is because VASP's PAW files here are lighter. At a charge of +4 the shifted energy still lies about 0.12 eV above our DFT code's."}, "values": {"host_band_gap_in_HSE06_eV": 2.11, "stable_charges": [4, 1, 0, -1], "further_charges_may_be_stable": true, "transition_levels": [{"charges": "+4/+1", "above_valence_band_eV": 0.78, "below_conduction_band_eV": 1.33}, {"charges": "+1/0", "above_valence_band_eV": 1.38, "below_conduction_band_eV": 0.73}, {"charges": "0/-1", "above_valence_band_eV": 1.94, "below_conduction_band_eV": 0.17}], "formation_energy_with_fermi_level_at_valence_band_top_eV": {"+4": -1.29, "+3": -0.44, "+2": 0.33, "+1": 1.04, "0": 2.42, "-1": 4.36, "-2": 7.1}, "formation_energy_with_fermi_level_in_mid_gap_eV": 2.1, "growth_for_these_energies": {"favours_the_defect": "most", "chemical_potentials_from_elements_at_0_K_eV": {"Sn": 0.0, "S": -1.61}, "in_equilibrium_with": ["elemental Cd", "elemental Sn"]}, "unpaired_electrons": {"+4": 0, "+1": null, "0": 2, "-1": 1}}, "bader_charges": {"method": "Bader's partition of r²SCAN's density in our DFT code, on VASP's structures and spins, in units of e. They are usually much smaller than formal charges.", "by_the_cell's_charge": {"+4": {"guest": 1.0, "atom_that_it_replaces": -0.94, "nearest_neighbours": [{"element": "S", "count": 3, "mean_charge": -0.94, "in_the_perfect_crystal": -0.94}]}, "+1": {"guest": 0.01, "atom_that_it_replaces": -0.94, "nearest_neighbours": [{"element": "Cd", "count": 4, "mean_charge": 0.77, "in_the_perfect_crystal": 0.94}]}, "0": {"guest": -0.12, "atom_that_it_replaces": -0.94, "nearest_neighbours": [{"element": "Cd", "count": 4, "mean_charge": 0.7, "in_the_perfect_crystal": 0.94}]}, "−1": {"guest": -0.23, "atom_that_it_replaces": -0.94, "nearest_neighbours": [{"element": "Cd", "count": 4, "mean_charge": 0.63, "in_the_perfect_crystal": 0.94}]}}}, "second_code": {"method": "Our DFT code repeated the stable states in r²SCAN as single points on VASP's structures and spins, with its own PAW files and its own energies of the elements. It then searched each for a lower electronic state, with the spin free and the atoms held. The structures, the band edges, any change in a larger supercell and any hydrogen-like estimate are taken from the first calculation, so those aren't checked.", "levels_above_valence_band": {"(+4/+1)": {"VASP_eV": 0.78, "dft_eV": 0.82, "difference_as_percent_of_the_gap": 1.9}, "(+1/0)": {"VASP_eV": 1.38, "dft_eV": 1.39, "difference_as_percent_of_the_gap": 0.6}, "(0/−1)": {"VASP_eV": 1.94, "dft_eV": 1.95, "difference_as_percent_of_the_gap": 0.5}}, "formation_energy_from_the_elements_in_mid_gap": {"VASP_eV": 3.69, "dft_eV": 3.71, "difference_as_percent": 0.5}, "search_by_charge": {"+4": "It found no state more than 0.05 eV lower.", "+1": "It found no state more than 0.05 eV lower.", "0": "It found no state more than 0.05 eV lower.", "−1": "It found no state more than 0.05 eV lower."}}}, "HSE06": {"method": {"name": "HSE06 supercell at one k-point, with the atoms relaxed from where r²SCAN left them after a search in PBEsol, and corrected for its size, with r²SCAN's changes of energy in a larger supercell of 128 atoms", "program": "Our DFT code, after the semilocal runs in VASP 6.6.1, with our own scripts for the search, the relaxations and the size correction", "known_error": "As it's run here, against 18 measured levels of s and p elements on a site (13 in Si or Ge), this method was 0.08 eV off on average, or 9% of the gap (36% at worst), and mostly too high, where guessing mid-gap is 32% off. That passed our mark. The tests of the method as it's run here weren't blind: the calculation, and our rules for which values count, were refined after results on those cases had been seen, though nothing was fitted to them."}, "values": {"host_band_gap_eV": 2.11, "stable_charges": [4, 1, 0, -1], "further_charges_may_be_stable": true, "transition_levels": [{"charges": "+4/+1", "above_valence_band_eV": 0.89, "below_conduction_band_eV": 1.22}, {"charges": "+1/0", "above_valence_band_eV": 1.43, "below_conduction_band_eV": 0.68}, {"charges": "0/-1", "above_valence_band_eV": 1.96, "below_conduction_band_eV": 0.15}]}}, "DD-RSH-CAM": {"method": {"name": "DD-RSH-CAM supercell at one k-point, with the atoms relaxed from where r²SCAN left them after a search in PBEsol, and corrected for its size, with r²SCAN's changes of energy in a larger supercell of 128 atoms", "program": "Our DFT code, after the semilocal runs in VASP 6.6.1, with our own scripts for the search, the relaxations and the size correction", "known_error": "As it's run here, against 16 measured levels of s and p elements on a site (13 in Si or Ge), this method was 0.10 eV off on average, or 10% of the gap (42% at worst), and mostly too high, where guessing mid-gap is 31% off. That passed our mark. It gave no value for 2 more. The tests of the method as it's run here weren't blind: the calculation, and our rules for which values count, were refined after results on those cases had been seen, though nothing was fitted to them."}, "values": {"host_band_gap_eV": 2.68, "stable_charges": [4, 1, 0, -1], "further_charges_may_be_stable": true, "transition_levels": [{"charges": "+4/+1", "above_valence_band_eV": 1.26, "below_conduction_band_eV": 1.42}, {"charges": "+1/0", "above_valence_band_eV": 1.83, "below_conduction_band_eV": 0.85}, {"charges": "0/-1", "above_valence_band_eV": 2.37, "below_conduction_band_eV": 0.31}]}}}, "agreement": "The functionals r²SCAN, HSE06 and DD-RSH-CAM agree that this defect can turn positive (a donor level) or negative (an acceptor level), and that it is stable at a charge of +4, +1, 0 and −1. A level counts here however deep it is, and needn't dope the crystal. Further charges may be stable in each. Of the levels that can be compared, (+4/+1) differs most: r²SCAN, HSE06 and DD-RSH-CAM put it 37%, 42% and 47% of the way up their gaps, and differ by 10% of the gap. These results aren't independent: the hybrids start from r²SCAN's structures and spins, or from each other's, and try no other charge, and r²SCAN takes HSE06's band edges.", "formation_energy_from_the_elements_in_mid_gap": {"about": "The guest comes from its element at 0 K, and any atom that it replaces returns to its own, so no compound limits their chemical potentials. The Fermi level is in the middle of HSE06's gap, and each method has its own lowest charge there. The elements have r²SCAN's structures and magnetic orders in each method, but for weak moments and moves worth under 0.05 eV, and any change that r²SCAN found in a larger supercell is added in each. Unless it's noted otherwise, the r²SCAN and rev-vdW-DF2 values are VASP's, shifted by our DFT code's difference from it on single points in r²SCAN. The HSE06 value comes from the same code and supercells as its levels, with no dispersion forces. The rev-vdW-DF2 value comes from single points in VASP on r²SCAN's structures and spins, at each charge within 0.5 eV of the lowest in r²SCAN. HSE06's and rev-vdW-DF2's formation energies haven't been checked against measurements.", "r²SCAN": {"program": "VASP, shifted towards our DFT code", "charge": 1, "energy_eV": 3.71}, "HSE06": {"program": "our DFT code", "charge": 1, "energy_eV": 3.8, "by_charge_with_fermi_level_at_valence_band_top_eV": {"+4": 0.08, "+1": 2.74, "0": 4.17, "−1": 6.13}}, "rev-vdW-DF2": {"program": "VASP, shifted towards our DFT code", "charge": 1, "energy_eV": 3.49}, "agreement": {"on_the_sign": "they agree", "spread_eV": 0.31, "spread_as_percent_of_the_mean_size": 8}}, "explaining_quantities": {"about": "These are for the first supercell, and the charges that came out stable, except those whose energy is only an estimate. Each functional relaxes from the last one's structure, and stops once it's predicted to gain under 8 meV more (16 in r²SCAN, after its first step), so distances may be a few hundredths of an Å off its own minimum, or still the last one's. One k-point can split bonds that should be equal, by as much as 6% for a soft centre in a narrow gap, and so a splitting of that size doesn't show a real distortion. A guest's move off its site may be false too. Orbitals are Kohn–Sham ones at the supercell's one k-point, which misses the band edges, and count from that functional's own valence-band top with no correction for the cell's charge, so they aren't transition levels. The nearest atoms needn't all be bonded.", "host_band_edges_on_r²SCAN's_structure_with_the_mean_potentials_aligned": {"r²SCAN": {"valence_band_top_eV": 0.0, "conduction_band_bottom_eV": 1.53}, "HSE06": {"valence_band_top_eV": -0.39, "conduction_band_bottom_eV": 1.72}}, "host_static_permittivity_in_r²SCAN_principal_values": [9.1, 9.1, 9.1], "r²SCAN": {"moments_and_shares": "within VASP's atomic spheres", "nearest_atoms_of_the_replaced_atom_Å": {"Cd": [2.54, 2.54, 2.55, 2.55]}, "by_charge": {"+4": {"nearest_atoms_Å": {"S": [2.6, 2.61, 2.62], "Cd": [3.25]}, "guest_off_its_site_Å": 1.99, "largest_move_of_a_host_atom_Å": 0.72, "the_cell's_moment_μB": 0, "highest_filled_orbital": {"eV": -0.14, "percent_on_the_guest": 0}, "lowest_empty_orbital": {"eV": 1.88, "percent_on_the_guest": 30}}, "+1": {"is_settled": false, "no_atom_moved_in_this_functional": true, "nearest_atoms_Å": {"Cd": [2.85, 2.86, 2.87, 2.87]}, "guest_off_its_site_Å": 0.02, "largest_move_of_a_host_atom_Å": 0.32, "the_cell's_moment_μB": 3, "moment_on_the_guest_μB": 0.84, "highest_filled_orbital": {"eV": 0.51, "percent_on_the_guest": 38}, "lowest_empty_orbital": {"eV": 1.31, "percent_on_the_guest": 42}}, "0": {"no_atom_moved_in_this_functional": true, "nearest_atoms_Å": {"Cd": [2.69, 2.71, 2.81, 2.82]}, "guest_off_its_site_Å": 0.01, "largest_move_of_a_host_atom_Å": 0.26, "the_cell's_moment_μB": 2, "moment_on_the_guest_μB": 0.54, "highest_filled_orbital": {"eV": 0.96, "percent_on_the_guest": 39}, "lowest_empty_orbital": {"eV": 1.67, "percent_on_the_guest": 40}}, "-1": {"no_atom_moved_in_this_functional": true, "nearest_atoms_Å": {"Cd": [2.63, 2.63, 2.71, 2.71]}, "guest_off_its_site_Å": 0.04, "largest_move_of_a_host_atom_Å": 0.24, "the_cell's_moment_μB": 1, "moment_on_the_guest_μB": 0.27, "highest_filled_orbital": {"eV": 1.35, "percent_on_the_guest": 37}, "lowest_empty_orbital": {"eV": 2.0, "percent_on_the_guest": 38}}}}, "HSE06": {"moments_and_shares": "Hirshfeld's and Voronoi's, in our DFT code", "nearest_atoms_of_the_replaced_atom_Å": {"Cd": [2.54, 2.54, 2.55, 2.55]}, "by_charge": {"+4": {"nearest_atoms_Å": {"S": [2.6, 2.6, 2.6], "Cd": [3.27]}, "guest_off_its_site_Å": 2.04, "largest_move_of_a_host_atom_Å": 0.7, "the_cell's_moment_μB": 0, "highest_filled_orbital": {"eV": -0.17, "percent_on_the_guest": 0}, "lowest_empty_orbital": {"eV": 2.49, "percent_on_the_guest": 21}}, "+1": {"nearest_atoms_Å": {"Cd": [2.91, 2.91, 2.92, 2.92]}, "guest_off_its_site_Å": 0.02, "largest_move_of_a_host_atom_Å": 0.37, "the_cell's_moment_μB": 3, "moment_on_the_guest_μB": 1.46, "highest_filled_orbital": {"eV": 0.67, "percent_on_the_guest": 40}, "lowest_empty_orbital": {"eV": 2.04, "percent_on_the_guest": 38}}, "0": {"nearest_atoms_Å": {"Cd": [2.69, 2.72, 2.86, 2.86]}, "guest_off_its_site_Å": 0.05, "largest_move_of_a_host_atom_Å": 0.29, "the_cell's_moment_μB": 2, "moment_on_the_guest_μB": 0.9, "highest_filled_orbital": {"eV": 1.17, "percent_on_the_guest": 36}, "lowest_empty_orbital": {"eV": 2.32, "percent_on_the_guest": 37}}, "-1": {"nearest_atoms_Å": {"Cd": [2.64, 2.64, 2.73, 2.73]}, "guest_off_its_site_Å": 0.06, "largest_move_of_a_host_atom_Å": 0.24, "the_cell's_moment_μB": 1, "moment_on_the_guest_μB": 0.43, "highest_filled_orbital": {"eV": 1.53, "percent_on_the_guest": 34}, "lowest_empty_orbital": {"eV": 2.61, "percent_on_the_guest": 35}}}}, "DD-RSH-CAM": {"moments_and_shares": "Hirshfeld's and Voronoi's, in our DFT code", "nearest_atoms_of_the_replaced_atom_Å": {"Cd": [2.54, 2.54, 2.55, 2.55]}, "by_charge": {"+4": {"nearest_atoms_Å": {"S": [2.57, 2.58, 2.58], "Cd": [3.27]}, "guest_off_its_site_Å": 2.05, "largest_move_of_a_host_atom_Å": 0.7, "the_cell's_moment_μB": 0, "highest_filled_orbital": {"eV": -0.18, "percent_on_the_guest": 0}, "lowest_empty_orbital": {"eV": 3.09, "percent_on_the_guest": 19}}, "+1": {"nearest_atoms_Å": {"Cd": [2.93, 2.93, 2.94, 2.94]}, "guest_off_its_site_Å": 0.02, "largest_move_of_a_host_atom_Å": 0.39, "the_cell's_moment_μB": 3, "moment_on_the_guest_μB": 1.5, "highest_filled_orbital": {"eV": 0.77, "percent_on_the_guest": 43}, "lowest_empty_orbital": {"eV": 2.66, "percent_on_the_guest": 39}}, "0": {"nearest_atoms_Å": {"Cd": [2.72, 2.74, 2.88, 2.88]}, "guest_off_its_site_Å": 0.05, "largest_move_of_a_host_atom_Å": 0.3, "the_cell's_moment_μB": 2, "moment_on_the_guest_μB": 0.93, "highest_filled_orbital": {"eV": 1.37, "percent_on_the_guest": 37}, "lowest_empty_orbital": {"eV": 2.97, "percent_on_the_guest": 38}}, "-1": {"nearest_atoms_Å": {"Cd": [2.66, 2.66, 2.74, 2.74]}, "guest_off_its_site_Å": 0.06, "largest_move_of_a_host_atom_Å": 0.26, "the_cell's_moment_μB": 1, "moment_on_the_guest_μB": 0.45, "highest_filled_orbital": {"eV": 1.73, "percent_on_the_guest": 35}, "lowest_empty_orbital": {"eV": 3.27, "percent_on_the_guest": 36}}}}}, "structure": {"host": {"relaxed_in": "r²SCAN", "relaxed_by": "our DFT code", "cell": {"a": 5.878}, "sites": [["Cd", "4a", 0, 0, 0], ["S", "4c", 0.25, 0.25, 0.25]], "starting_structure": "a measured one from the Crystallography Open Database"}, "defect_in_r²SCAN": {"supercell_vectors_Å": [[-8.816, 0.0, 8.816], [0.0, 8.816, 8.816], [-8.816, 8.816, 0.0]], "the_16_nearest_atoms_from_the_guest_by_charge_Å": {"+4": [["S", -1.7, -1.01, -1.7], ["S", -1.7, 1.69, 1.03], ["S", 1.02, 1.7, -1.71], ["Cd", 3.12, 0.66, -0.64], ["Cd", -0.68, -3.13, -0.66], ["Cd", -0.67, 0.67, 3.15], ["Cd", -0.36, 3.53, -0.35], ["Cd", -3.54, 0.35, -0.33], ["Cd", -0.34, 0.36, -3.54], ["S", 4.08, -1.23, -1.8], ["S", 1.23, -4.1, -1.8], ["S", 4.1, 1.8, 1.24], ["S", 1.24, 1.79, 4.11], ["S", -1.82, -1.24, 4.1], ["S", -1.82, -4.1, 1.24], ["Cd", 2.59, -2.6, -3.34]], "+1, not settled": [["Cd", 1.66, 1.64, -1.65], ["Cd", -1.65, 1.63, 1.66], ["Cd", -1.65, -1.67, -1.65], ["Cd", 1.65, -1.67, 1.66], ["S", -0.02, 2.95, -2.96], ["S", -2.96, 0.01, -2.96], ["S", -2.97, 2.95, -0.02], ["S", 2.97, 2.95, 0.03], ["S", 0.03, 2.95, 2.98], ["S", 2.96, 0.01, 2.97], ["S", 2.97, -0.05, -2.97], ["S", 0.03, -2.99, -2.96], ["S", 2.96, -2.98, -0.02], ["S", -2.97, -0.05, 2.98], ["S", -0.03, -2.98, 2.97], ["S", -2.96, -2.99, 0.04]], "0": [["Cd", 1.59, -1.43, 1.63], ["Cd", -1.61, -1.42, -1.64], ["Cd", 1.59, 1.62, -1.65], ["Cd", -1.64, 1.62, 1.62], ["S", -2.95, -2.93, -0.03], ["S", 2.95, -2.93, 0.02], ["S", -0.02, -2.94, -2.96], ["S", 0.01, -2.95, 2.96], ["S", 2.95, 2.96, 0.01], ["S", 0.02, 2.96, 2.96], ["S", -2.97, -0.04, 2.97], ["S", 2.96, -0.04, -2.98], ["S", -2.97, 2.97, -0.03], ["S", -0.04, 2.98, -2.99], ["S", 3.04, 0.05, 3.04], ["S", -3.05, 0.06, -3.06]], "-1": [["Cd", 1.49, -1.53, 1.54], ["Cd", -1.49, -1.54, -1.53], ["Cd", -1.44, 1.75, 1.49], ["Cd", 1.46, 1.75, -1.47], ["S", -2.9, 0.09, 2.91], ["S", 2.91, 0.09, -2.9], ["S", -2.96, 0.01, -2.97], ["S", 2.98, -2.95, -0.01], ["S", 2.97, 0.01, 2.97], ["S", -2.98, -2.96, 0.01], ["S", -0.03, -2.97, 3.01], ["S", 0.03, -2.98, -3.0], ["S", -2.98, 3.04, -0.04], ["S", 3.0, 3.05, 0.06], ["S", -0.06, 3.06, -3.0], ["S", 0.08, 3.06, 3.02]]}}}, "notes": {"on all the methods": ["Charges from +4 to −2 were calculated, in a supercell of 54 atoms whose images lie 12.5 Å apart. There, at one mean-value k-point, away from Γ, VASP relaxed 98 defect structures with PBEsol, and then, with r²SCAN, the best at each charge that the defect held. A relaxation stops, often at its first step in the second functional, once it is predicted to gain under 4 meV more in the first or 8 meV in the second (16 after its first step), and that gain is counted. One that runs out of steps may have up to 50 meV left. The size correction (after Kumagai and Oba) uses a static permittivity of 9.1. Of the structures in PBEsol, 56 began from random distortions, at charges of +4, +3, +2, +1, 0 and −1. Where PBEsol left other forms near the best there, the lowest few were relaxed in r²SCAN too. Last, nine in PBEsol began from the best structure of a nearby charge. That stage, with its finds carried to nearby charges, lowered the first supercell's own state by 0.30 eV at +3. Since the first supercell's size can decide between close structures, three more of them, at a charge of +2, were relaxed in r²SCAN in a larger one too. For the charge +2 such a structure lies 0.16 eV (7% of HSE06's gap) below the earlier choice there, and 0.02 eV below it in the first supercell. It takes that one's place in both cells. A structure that was replaced didn't go on to the hybrids, in which it could be the lower.", "No charge more positive than +4 was calculated, though it may reach one, so a level may be missing, and the formation energy too high.", "At a charge of +4 it has moved so far that it is really an interstitial beside a vacancy.", "Only the nearest neighbours are listed, so longer bonds may be left out.", "Every value leaves out spin–orbit coupling, which in r²SCAN narrows the host's gap by 0.02 eV (1%).", "The host was relaxed with its symmetry kept. On a coarser k-mesh that both codes took, VASP's gap with the supercell's PAW files differs from our DFT code's in HSE06 by −0.006 eV (−0.3%), and in DD-RSH-CAM by +0.008 eV (+0.3%).", "DD-RSH-CAM's share of exact exchange comes from the electronic permittivity in r²SCAN, and wasn't made self-consistent. Fitted to the screening in the random-phase approximation on r²SCAN's bands, its inverse range is 1.23 Å⁻¹.", "The search can still miss a lower structure. In 91 settled defects of a random sample, twelve further random starting structures at each charge that they held lowered the least energy at some Fermi level by over 0.1 eV in 11, in r²SCAN's first supercell. The median of those falls was 0.4 eV (17% of the gap), and the largest 1.9 eV. Counting unstable charges too, 27 of 424 states fell by over 0.1 eV. This record's values include no such further random structures.", "At a charge of +3, the stage with random starts replaced the search's earlier state, for a gain of under 0.5 eV. That earlier state didn't go on to any larger supercell or hybrid, where it could be the lower. ", "To scale any error here, 0.1 eV is 4.7% of this crystal's gap in HSE06. The tests and other runs of ours that the methods' notes cite mostly used earlier builds of the programs."], "on r²SCAN": ["Aligned by the mean electrostatic potential, HSE06's valence-band top lies 0.39 eV below r²SCAN's, and its conduction-band bottom 0.19 eV above r²SCAN's, whose gap is 1.53 eV with the supercell's settings. Unless it is said below, a deep level stays put while those edges move, so its depth changes by that edge's shift.", "With r²SCAN, VASP also relaxed the states that are stable or nearly so in a larger supercell, of 128 atoms whose images lie 16.6 Å apart, and corrected them likewise. That changed their energies by −0.02 eV at +4, +0.05 eV at +3, +0.13 eV at +2, −0.03 eV at +1, +0.01 eV at 0 and −0.08 eV at −1. The results include those changes, while the structures and the relaxation that follows a capture are the first cell's. Any other charge takes the change of the nearest one that was repeated, or of that one's earlier structure where the larger cell chose another. Counting from the valence-band top, and with the structures that the larger cell chose, the first cell alone gave (+4/+2) at 0.73 eV; (+2/+1) at 0.88 eV; (+1/0) at 1.33 eV; (0/−1) at 2.03 eV.", "The level (+4/+1) takes more than one electron at once, but there the charge +3 lies 0.07 eV higher and +2 lies 0.07 eV higher, so near that a negative U isn't shown.", "At a charge of −1, with one unpaired electron and 44% of the atoms' spin on one Sn, it has 4 Cd at 2.63 to 2.71 Å, where S had 4 Cd at 2.55 Å. At a charge of 0, with two unpaired electrons and 47% of the atoms' spin on one Sn, it has 4 Cd at 2.69 to 2.82 Å, where S had 4 Cd at 2.55 Å. At a charge of +1, with three unpaired electrons and 50% of the atoms' spin on one Sn, it has 4 Cd at 2.86 Å, where S had 4 Cd at 2.55 Å. At a charge of +4, it has 3 S at 2.61 Å, where S had 4 Cd at 2.55 Å (of which 4 Cd are now 3.25 to 5.11 Å away), and lies 2.0 Å off the site, and 4 Cd atoms have moved 0.6 to 0.7 Å away from the defect's site.", "At a charge of +2 it or the atoms near it can rearrange, but the best such structure that was found misses being stable by 0.07 eV where it comes nearest: it has 2 S at 2.73 Å and 3 Cd at 2.74 to 3.12 Å, where S had 4 Cd at 2.55 Å (of which 1 Cd is now 4.49 Å away), and lies 1.4 Å off the site, and 2 Cd atoms have moved 0.7 to 0.8 Å away from the defect's site.", "At a charge of +4 the defect can capture an electron from the conduction-band bottom, which frees 1.26 eV. Its luminescence isn't settled, since in one parabola the forces would account for under half of the relaxation within the cell (as where a bond forms or breaks, or more rarely where one k-point sets the two states' unlike orientations apart in energy). The atoms then move, by 10.7 amu^½ Å in mass-weighted distance. Any error in HSE06's gap passes into these energies. This capture is at the level (+4/+3), 0.84 eV above the valence-band top and 1.26 eV below the conduction-band bottom. That isn't among the levels above, since the state at a charge of +3 misses being stable by 0.07 eV where it comes nearest. In that state, with one unpaired electron and 54% of the atoms' spin on one Sn, it has 2 S at 2.61 to 2.66 Å and 3 Cd at 2.97 to 3.13 Å, where S had 4 Cd at 2.55 Å (of which 1 Cd is now 4.65 Å away), and lies 1.6 Å off the site, and 2 Cd atoms have moved 0.8 Å away from the defect's site.", "The spin isn't settled, since in the first supercell, with one unpaired electron the charge of +1 lies only about 0.04 eV higher than with three.", "With the Fermi level less than 0.32 eV above the valence-band top its energy is below zero, so it would form until it had pushed the Fermi level back.", "At a charge of −2, where it isn't stable, the last carriers may be the band's own, which only so small a cell holds near the defect. The size correction reaches 2.9 eV in the first supercell, so the energy at a charge of +4 and +3 is less sure. The level (0/−1) lies inside r²SCAN's own conduction band, and would leave the gap if it moved with that edge to HSE06's.", "The chemical potentials rest on energies at 0 K in r²SCAN, by our DFT code, of the elements, the host and any competing phases, each relaxed within its symmetry and searched for lower magnetic states in small cells. Those phases were picked from lists of known and predicted crystals by earlier calculations and learned potentials' estimates, so one may have been missed. Unmeasured cells that seem to be only the host with a little of the guest weren't counted."], "on HSE06": ["Our DFT code then relaxed the perfect cell and eight of the defect's structures in HSE06, on the same lattice. The perfect cell's atoms hardly moved. The valence-band top is the perfect cell's highest level, moved by HSE06's step from its k-point to the true top, and the gap of 2.1 eV is HSE06's by our DFT code.", "At each structure's end our DFT code searched for a lower electronic state, with the net spin free. The atoms were held in that search, so it can miss a state that is lower only once they have moved. For the states that count it found none more than 0.03 eV lower.", "With r²SCAN, VASP also relaxed the states that are stable or nearly so in a larger supercell, of 128 atoms whose images lie 16.6 Å apart, and corrected them likewise. That changed their energies by −0.02 eV at +4, +0.05 eV at +3, +0.13 eV at +2, −0.03 eV at +1, +0.01 eV at 0 and −0.08 eV at −1. HSE06 wasn't run in that cell, and its energies at those charges are given the same changes. Any other charge takes the change of the nearest one that was repeated, or of that one's earlier structure where the larger cell chose another.", "As the Fermi level rises through the gap, the defect's charge goes from +4 to +1, then 0, then −1. (+4/+1) lies 0.89 eV above the valence-band top and 1.22 eV below the conduction-band bottom. It takes more than one electron at once, but there the charge +3 lies 0.09 eV higher and +2 lies 0.02 eV higher, so near that a negative U isn't shown. (+1/0) lies 1.43 eV above the valence-band top and 0.68 eV below the conduction-band bottom. (0/−1) lies 1.96 eV above the valence-band top and 0.15 eV below the conduction-band bottom.", "Counting from the valence-band top, the study from r²SCAN's energies, in the same gap, has (+4/+1) at 0.78 eV; (+1/0) at 1.38 eV; (0/−1) at 1.94 eV.", "At a charge of −1, with one unpaired electron and 43% of the atoms' spin on one Sn, it has 4 Cd at 2.64 to 2.73 Å, where S had 4 Cd at 2.55 Å. At a charge of 0, with two unpaired electrons and 45% of the atoms' spin on one Sn, it has 4 Cd at 2.69 to 2.86 Å, where S had 4 Cd at 2.55 Å. At a charge of +1, with three unpaired electrons and 49% of the atoms' spin on one Sn, it has 4 Cd at 2.92 Å, where S had 4 Cd at 2.55 Å. At a charge of +4, it has 3 S at 2.60 Å, where S had 4 Cd at 2.55 Å (of which 4 Cd are now 3.27 to 5.16 Å away), and lies 2.0 Å off the site, and 4 Cd atoms have moved 0.6 to 0.7 Å away from the defect's site.", "At a charge of +2 it can rearrange, but the best such structure that was found misses being stable by 0.02 eV where it comes nearest: it has 2 S at 2.71 Å and 3 Cd at 2.75 to 3.18 Å, where S had 4 Cd at 2.55 Å (of which 1 Cd is now 4.54 Å away), and lies 1.5 Å off the site, and 2 Cd atoms have moved 0.7 to 0.8 Å away from the defect's site.", "The defect's own relaxation in HSE06 gained 0.01 eV at +4, 0.01 eV at +3, 0.02 eV at +2, 0.02 eV at +1, 0.01 eV at 0, 0.01 eV at −1 and 0.01 eV at −2.", "The following capture's numbers are only for information, and aren't settled, since one of its two states isn't counted as stable. At a charge of +4 the defect can capture an electron from the conduction-band bottom, which frees 1.13 eV. The atoms then move, by 10.5 amu^½ Å in mass-weighted distance, and give 0.60 eV to phonons, so the emission peaks at 0.53 eV. Of that relaxation, 0.12 eV is the correction for the cell's size, mostly for the ions' polarisation beyond it. The motion and its forces are only those within the cell. By the forces that set off that motion, the phonons' mean energy is 13 meV, and so the Huang–Rhys factor is 47. That makes the band 0.21 eV wide at half its height in the cold, and 0.42 eV at 300 K. The two states' parabolas cross 0.12 eV up, which is the classical barrier to capture without light. Any error in HSE06's gap passes into these energies. This capture is at the level (+4/+3), 0.98 eV above the valence-band top and 1.13 eV below the conduction-band bottom. That isn't among the levels above, since the state at a charge of +3 misses being stable by 0.09 eV where it comes nearest. In that state, with one unpaired electron and 49% of the atoms' spin on one Sn, it has 2 S at 2.60 to 2.63 Å and 3 Cd at 2.98 to 3.16 Å, where S had 4 Cd at 2.55 Å (of which 1 Cd is now 4.71 Å away), and lies 1.6 Å off the site, and 2 Cd atoms have moved 0.8 Å away from the defect's site."], "on DD-RSH-CAM": ["Our DFT code then relaxed the perfect cell and eight of the defect's structures in DD-RSH-CAM, on the same lattice. The perfect cell's atoms hardly moved. The valence-band top is the perfect cell's highest level, moved by DD-RSH-CAM's step from its k-point to the true top, and the gap of 2.7 eV is DD-RSH-CAM's by our DFT code. DD-RSH-CAM's share of exact exchange falls from 100% at short range to 18% at long range, which is the inverse of the crystal's electronic permittivity, and is half way between at 0.4 Å.", "At each structure's end our DFT code searched for a lower electronic state, with the net spin free. The atoms were held in that search, so it can miss a state that is lower only once they have moved. For the states that count it found none more than 0.03 eV lower.", "With r²SCAN, VASP also relaxed the states that are stable or nearly so in a larger supercell, of 128 atoms whose images lie 16.6 Å apart, and corrected them likewise. That changed their energies by −0.02 eV at +4, +0.05 eV at +3, +0.13 eV at +2, −0.03 eV at +1, +0.01 eV at 0 and −0.08 eV at −1. DD-RSH-CAM wasn't run in that cell, and its energies at those charges are given the same changes. Any other charge takes the change of the nearest one that was repeated, or of that one's earlier structure where the larger cell chose another.", "As the Fermi level rises through the gap, the defect's charge goes from +4 to +1, then 0, then −1. (+4/+1) lies 1.26 eV above the valence-band top and 1.42 eV below the conduction-band bottom. It takes more than one electron at once, but there the charge +3 lies 0.07 eV higher and +2 lies 0.01 eV higher, so near that a negative U isn't shown. (+1/0) lies 1.83 eV above the valence-band top and 0.85 eV below the conduction-band bottom. (0/−1) lies 2.37 eV above the valence-band top and 0.31 eV below the conduction-band bottom.", "Counting from the valence-band top, the study from r²SCAN's energies, in HSE06's gap of 2.1 eV, has (+4/+1) at 0.78 eV; (+1/0) at 1.38 eV; (0/−1) at 1.94 eV. That puts (+4/+1) 1.33 eV, (+1/0) 0.73 eV and (0/−1) 0.17 eV below HSE06's conduction-band bottom.", "At a charge of −1, with one unpaired electron and 44% of the atoms' spin on one Sn, it has 4 Cd at 2.66 to 2.74 Å, where S had 4 Cd at 2.55 Å. At a charge of 0, with two unpaired electrons and 47% of the atoms' spin on one Sn, it has 4 Cd at 2.72 to 2.88 Å, where S had 4 Cd at 2.55 Å. At a charge of +1, with three unpaired electrons and 50% of the atoms' spin on one Sn, it has 4 Cd at 2.93 Å, where S had 4 Cd at 2.55 Å. At a charge of +4, it has 3 S at 2.58 Å, where S had 4 Cd at 2.55 Å (of which 4 Cd are now 3.27 to 5.14 Å away), and lies 2.1 Å off the site.", "At a charge of +2 it can rearrange, but the best such structure that was found misses being stable by 0.01 eV where it comes nearest: it has 2 S at 2.69 Å and 3 Cd at 2.76 to 3.17 Å, where S had 4 Cd at 2.55 Å (of which 1 Cd is now 4.53 Å away), and lies 1.5 Å off the site, and 2 Cd atoms have moved 0.7 to 0.8 Å away from the defect's site.", "The defect's own relaxation in DD-RSH-CAM gained 0.02 eV at +4, 0.02 eV at +3, 0.03 eV at +2, 0.02 eV at +1, 0.01 eV at 0, 0.01 eV at −1 and 0.01 eV at −2.", "The following capture's numbers are only for information, and aren't settled, since one of its two states isn't counted as stable. At a charge of +4 the defect can capture an electron from the conduction-band bottom, which frees 1.34 eV. Its luminescence isn't settled, since a carrier has a wide orbital, which in so small a cell gains too much by exchange with itself, so these numbers are only for information. The atoms then move, by 10.6 amu^½ Å in mass-weighted distance, and give 0.63 eV to phonons, so the emission peaks at 0.72 eV. Of that relaxation, 0.14 eV is the correction for the cell's size, mostly for the ions' polarisation beyond it. The motion and its forces are only those within the cell. By the forces that set off that motion, the phonons' mean energy is 13 meV, and so the Huang–Rhys factor is 48. That makes the band 0.21 eV wide at half its height in the cold, and 0.43 eV at 300 K. The two states' parabolas cross 0.20 eV up, which is the classical barrier to capture without light. Any error in DD-RSH-CAM's gap passes into these energies. This capture is at the level (+4/+3), 1.34 eV above the valence-band top and 1.34 eV below the conduction-band bottom. That isn't among the levels above, since the state at a charge of +3 misses being stable by 0.07 eV where it comes nearest. In that state, with one unpaired electron and 49% of the atoms' spin on one Sn, it has 2 S at 2.58 to 2.61 Å and 2 Cd at 2.99 to 3.10 Å, where S had 4 Cd at 2.55 Å (of which 2 Cd are now 3.17 to 4.71 Å away), and lies 1.7 Å off the site, and 2 Cd atoms have moved 0.8 to 0.9 Å away from the defect's site."]}, "run_times": ["HSE06 single point, with a search for lower states, in our DFT code, 2 runs (54 atoms): 143 to 638 s each on 8 vCPUs (AMD EPYC, Intel Xeon).", "HSE06 relaxation, with a search for lower states, in our DFT code, 10 runs (54 atoms): 67 to 1,283 s each on 8 vCPUs (AMD EPYC, Intel Xeon).", "HSE06 band edges of the host in our DFT code (2 atoms): 5 s on 16 vCPUs (AMD EPYC).", "DD-RSH-CAM single point, with a search for lower states, in our DFT code, 2 runs (54 atoms): 201 to 337 s each on 8 vCPUs (AMD EPYC).", "DD-RSH-CAM relaxation, with a search for lower states, in our DFT code, 10 runs (54 atoms): 152 to 2,844 s each on 8 vCPUs (AMD EPYC, Intel Xeon).", "DD-RSH-CAM band edges of the host in our DFT code (2 atoms): 7 s on 16 vCPUs (AMD EPYC).", "HSE06 single point of a reference in our DFT code, 2 runs (2 to 32 atoms): 12 to 44 s each on 8 vCPUs (AMD EPYC).", "r²SCAN single point, with a search for lower states, in our DFT code, 5 runs (54 atoms): 43 to 218 s each on 8 vCPUs (AMD EPYC, Intel Xeon).", "r²SCAN single point of a reference in our DFT code, 2 runs (2 to 32 atoms): 3 to 6 s each on 8 vCPUs (AMD EPYC)."]}